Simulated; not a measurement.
{"subject": "Segregation of Cl in place of Mo to the coincidence interface of tetragonal MoSi2(110) with β-Si3N4(0001)", "series": ["Guests in place of Mo at the coincidence interface of tetragonal MoSi2(110) with β-Si3N4(0001), in which the guest changes", "Cl in place of Mo at the interfaces of MoSi2 (C11b), in which the other material or the faces that meet changes"], "method": "Plane-wave PAW r²SCAN, at a cutoff of 510 eV, with no spin–orbit coupling, zero-point energy or entropy. The periodic cell has 110 sites and one guest for every 0.53 nm² of the interface, 7.8 Å from its images. Its size is fixed, and its second interface, whose atoms are held, is 13.6 Å away across the MoSi2. The learned potential PET-MAD proposed forms at the interface from 36 starts. r²SCAN relaxed 3 of those forms, mostly the likeliest to be lowest. The perfect crystal, in a cell of 81 sites, was searched likewise. Throughout, the perfect crystal included, the guest replaces one Mo atom. It may prefer another sort of site, which isn't compared here. A guest beside a vacancy wasn't tried, and a large one may lie lower there. Nor was it tried on the sites of the Si3N4 or inside that, where it may lie lower. Relaxations ran to 0.015 eV/Å, looser than the program's default, on 6 k-points with a Gaussian smearing of 0.25 eV. Each energy is a single point on 42 k-points, at a smearing of 0.15 eV, with a search for lower electronic states, extrapolated to no smearing. In those the program solves a few k-points and interpolates to the rest, which isn't its default, and the search's trials take a coarser mesh. The other cells' meshes are about as dense. The other methods are such single points on r²SCAN's lowest structures, scaled to their own volume of MoSi2: PBEsol (480 eV, lengths × 0.9978) and RPBE (480 eV, lengths × 1.0101). Neighbours are an element's atoms up to 1.25 times as far as its nearest. A segregation energy is a form's energy less that of the guest's lowest form in the perfect crystal, so a negative one means that the interface binds it. The perfect crystal's lowest form was also relaxed in r²SCAN in a cell of 432 sites. That changes its lowest energy by -0.06 eV in r²SCAN, -0.04 eV in PBEsol and -0.05 eV in RPBE, and the segregation energies count from there. Whether the guest would dissolve or precipitate isn't tested.", "known_errors": "In our tests on 6 cases at interfaces, twice the area moved the lowest segregation energy by 0.04 eV on average (8% of the mean size, and at most 0.11 eV), and the change in the work of separation by 0.07 eV on average (8% of the mean size, and at most 0.18 eV). Harder searches on other potentials found a form over 0.05 eV lower, in the bulk or at the interface, in none of 20 random cases, and on the faces in 4 of 20. None of those tests had a compound wire or SiO2. In MoSi2 and WSi2 a defect's energy can converge slowly with the cell's size. So a weak binding's sign may differ at a lower coverage. ", "lab_check": "Too few measurements could be compared to pass or fail our segregation energies at interfaces. Against the only one, a loosely measured enthalpy at Al's interface with Al₂O₃, r²SCAN bound the guest too weakly, by 57% of the measured size.", "clean_interface": {"method": "r²SCAN", "surface_cells_of_wire_and_partner": [3, 1], "angle_between_their_shortest_lattice_vectors_deg": 29.9, "wire_strain_percent": 0, "partner_principal_strains_percent": [3.1, 2.8], "wire_thickness_A": 13.6, "partner_thickness_A": 12.1, "wire_atoms_in_a_full_layer": 9, "wire_atoms_added_at_the_interface": 0, "wires_outer_layers": [{"atoms": 9, "spacing_from_the_partners_first_layer_A": 2.05}], "pairs_across_the_interface": {"Mo-N": {"shortest_A": 2.8}, "Mo-Si": {"shortest_A": 2.46, "within_3.18_A": {"pairs_per_nm2": 5.6, "mean_A": 2.51}}, "Si-N": {"shortest_A": 1.77, "within_2.18_A": {"pairs_per_nm2": 7.5, "mean_A": 1.89}}, "Si-Si": {"shortest_A": 2.51, "within_2.66_A": {"pairs_per_nm2": 7.5, "mean_A": 2.57}}}, "work_of_separation_J_m2": 2.25, "work_of_adhesion_against_a_perfect_face_J_m2": 2.25, "work_of_parting_one_layer_within_the_wire_J_m2": 3.57, "found_by": "learned potentials' searches over translations and the number of the wire's formula units, with the lowest forms relaxed in r²SCAN. The orientation and termination were chosen, and the interface was kept sharp."}, "in_the_perfect_crystal": [{"form": "in place of Mo", "r²SCAN": {"site_without_the_guest": {"neighbours": "10 Si at a mean 2.60 Å and 4 Mo at a mean 3.20 Å", "Voronoi_volume_A3": 13.3}, "guest_off_that_site_A": 0.9, "guest_to_neighbours_A": {"Si": [2.08, 2.46, 2.46, 2.46, 2.46]}, "guest_Voronoi_volume_A3": 14.3, "largest_move_of_the_host_A": 0.36, "guest_Bader_charge_e": -1.06}}], "at_the_interface": [{"form": "in place of Mo, 0.5 Å from the plane", "such_places_per_nm2": 1.88, "r²SCAN": {"site_without_the_guest": {"neighbours": "9 Si at a mean 2.63 Å, 2 N at a mean 3.14 Å and 2 Mo at a mean 3.23 Å", "Voronoi_volume_A3": 14.4}, "guest_off_that_site_A": 0.86, "guest_to_neighbours_A": {"Si": [2.06], "N": [2.84, 2.89, 2.99, 3.06, 3.18]}, "guest_Voronoi_volume_A3": 17.6, "largest_move_of_the_host_A": 0.82, "guest_Bader_charge_e": -0.87, "segregation_energy_eV": -5.87}}, {"form": "in place of Mo, 0.5 Å from the plane (the roomiest site)", "such_places_per_nm2": 1.88, "r²SCAN": {"site_without_the_guest": {"neighbours": "9 Si at a mean 2.63 Å, 5 N at a mean 3.45 Å and 2 Mo at a mean 3.18 Å", "Voronoi_volume_A3": 14.4}, "guest_off_that_site_A": 0.84, "guest_to_neighbours_A": {"Si": [2.08, 2.56], "N": [2.79, 2.99, 3.07, 3.1, 3.15]}, "guest_Voronoi_volume_A3": 18.0, "largest_move_of_the_host_A": 0.76, "guest_Bader_charge_e": -0.86, "segregation_energy_eV": -5.79}}, {"form": "in place of Mo, 0.4 Å from the plane (the tightest site)", "such_places_per_nm2": 1.88, "r²SCAN": {"site_without_the_guest": {"neighbours": "9 Si at a mean 2.54 Å and 2 Mo at a mean 3.09 Å", "Voronoi_volume_A3": 13.1}, "guest_off_that_site_A": 1.03, "guest_to_neighbours_A": {"Si": [2.07], "N": [2.81, 2.95, 2.97, 2.98, 3.08]}, "guest_Voronoi_volume_A3": 17.5, "largest_move_of_the_host_A": 0.86, "guest_Bader_charge_e": -0.87, "segregation_energy_eV": -5.3}}], "lowest_form": {"segregation_energy_eV": {"r²SCAN": -5.87, "PBEsol": -5.07, "RPBE": -5.28}, "agreement": "The methods agree on the sign. In r²SCAN, PBEsol and RPBE the interface binds the guest. They span 0.80 eV, or 14% of the largest."}, "cohesion": {"method": "The cell is parted between its two materials by 13 Å of vacuum, with a dipole correction, and relaxed. The change in the work of separation is the guest's energy on the faces less that in its lowest form at the interface (Rice and Wang's measure), so a positive one strengthens it and a negative one embrittles it. This is ideal brittle parting, with no plasticity, and it matters only as far as the guest gathers there. r²SCAN relaxed 3 of the potential's forms on the faces. The two materials stay joined at the cell's second interface.", "lab_check": "This sort missed its lab check, of the sign of a guest's effect on adhesion. With the guest in the lowest form that counted on either face, r²SCAN (in some cases r²SCAN+rVV10) had the right sign in 12 of 13 cases where it lowers a measured adhesion, and in 6 of 11 where it raises one (3 of 11 before we found values on oxides' faces unsound, and stopped counting them). With the guest kept on the wire's face those were 9 of 13 and 9 of 11. Most of the measurements are loose, and a bare face can be far more reactive than a real one.", "doubts": ["Some of these results are doubtful; see the notes after them."], "with_the_guest_on_the_face_of_the_wire": {"form": "1.9 Å beyond the outermost plane of the face of MoSi2, with one Mo site left empty 3.3 Å away", "r²SCAN": {"site_without_the_guest": {"neighbours": "8 Si at a mean 2.59 Å and 2 Mo at a mean 3.15 Å"}, "guest_off_that_site_A": 3.34, "guest_to_neighbours_A": {"Si": [2.29, 2.8], "Mo": [2.72]}, "largest_move_of_the_host_A": 0.29, "guest_Bader_charge_e": -0.69, "change_in_work_function_eV": 0.4, "segregation_energy_eV": -6.83}, "change_in_work_of_separation_eV_per_guest": {"r²SCAN": -0.96, "PBEsol": -1.23, "RPBE": -1.17}, "at_this_coverage": {"r²SCAN": {"J_m2": -0.29, "percent_of_the_clean_work": -12.9}}, "agreement": "The methods agree on the sign. In r²SCAN, PBEsol and RPBE it lowers the work of this parting, which isn't the easiest. They span 0.27 eV, or 22% of the largest."}, "with_the_guest_on_the_face_of_the_other_material": {"form": "1.6 Å beyond the outermost plane of the face of Si3N4, with one Mo site left empty on the other face", "r²SCAN": {"site_without_the_guest": {"neighbours": "8 Si at a mean 2.59 Å and 2 Mo at a mean 3.15 Å"}, "guest_to_neighbours_A": {"Si": [2.02]}, "largest_move_of_the_host_A": 0.39, "guest_Bader_charge_e": -0.77, "change_in_work_function_eV": 1.02, "segregation_energy_eV": -6.85}, "change_in_work_of_separation_eV_per_guest": {"r²SCAN": -0.98, "PBEsol": -1.03, "RPBE": -1.16}, "at_this_coverage": {"r²SCAN": {"J_m2": -0.3, "percent_of_the_clean_work": -13.1}}, "agreement": "The methods agree on the sign. In r²SCAN, PBEsol and RPBE it lowers the work of separation of the interface. They span 0.18 eV, or 16% of the largest."}, "notes_on_the_results": {"doubts": ["So its faces are metastable, and the value of a guest that disturbs them is unsure by up to about 0.3 eV.", "The bare Si3N4 is rough and soft. "]}}, "structure": {"about": "The lowest form at the interface, relaxed in r²SCAN, in Å, from the guest outwards. The interface is normal to z.", "cell": [[6.765, 3.918, 0.0], [-6.787, 3.918, 0.0], [-1.081, -1.004, 25.682]], "atoms": "Cl 0.00 0.00 0.00; Si 0.98 -0.02 1.81; Si 2.11 -1.51 -0.56; Si 2.27 1.67 0.02; N 2.01 -1.37 1.46; Si -2.64 1.10 -0.38; N 1.84 1.42 1.70; Si -0.50 2.71 -1.01; N -2.29 1.29 1.41; N -0.15 0.05 3.05; Si -0.63 -3.00 -0.06; Si -2.65 -1.26 -0.92; N -0.37 -2.71 1.62; Si 0.58 0.69 -3.07; Si -1.89 0.33 2.83; Si -1.58 -0.57 -2.99; Mo 0.63 -1.88 -3.04; Si 1.35 -3.08 1.51; Mo -1.65 2.01 -3.01; N -2.57 -1.31 2.79; Mo 3.99 0.07 -0.83; Si 2.84 -0.56 -2.94; Si 3.84 -0.97 1.44; Si -1.49 -2.70 2.93; Si 0.90 0.11 4.46; Si 0.62 3.34 -3.05; Mo 2.86 2.03 -3.01; N 1.96 -1.31 4.32; Si -3.90 0.72 -2.97; N -2.33 1.18 4.31; N 1.93 1.54 4.41; Mo -5.10 -0.01 -0.83; N 4.26 -0.22 2.96; N -0.51 -2.75 4.38; Mo -0.54 0.10 -5.27; Si 1.25 -2.94 4.38; Si -4.31 -1.53 2.97; Si 1.72 -1.21 -5.21; Si 1.74 1.40 -5.26; N -4.99 0.07 3.00; Si -0.52 -2.51 -5.24; Si 3.73 -1.12 4.35; N -0.10 0.12 5.85; Si -0.55 2.70 -5.24; Si 5.14 0.73 -2.99; Si -2.79 -1.22 -5.20; Si -1.86 0.30 5.77; Si -2.79 1.40 -5.26; N -2.57 -1.33 5.76; Mo 3.99 0.08 -5.23; Si -1.51 -2.76 5.80; N 4.23 -0.29 5.79; Mo -5.05 0.11 -5.24; Si 0.91 0.09 7.28; Si -4.32 -1.51 5.82; Si 0.57 0.77 -7.51; N 1.96 -1.33 7.25; N 1.93 1.54 7.23; N -2.33 1.16 7.21; N -5.05 0.11 5.81; Mo 0.59 -1.85 -7.45; Si -1.67 -0.53 -7.53; N -0.52 -2.78 7.22; Si 1.25 -2.95 7.25; Mo -1.68 2.08 -7.47; Si 2.86 -0.53 -7.50; Si 3.72 -1.15 7.23; Mo 2.84 2.08 -7.47; Si 0.59 3.39 -7.51; Si -3.94 0.77 -7.49; N -0.09 0.09 8.70; Si -1.85 0.28 8.65; Si 5.09 0.77 -7.46; N -2.55 -1.35 8.69; Si -1.50 -2.77 8.67; N 4.23 -0.29 8.65; Mo -0.56 0.14 -9.70; Si -4.31 -1.54 8.65; Si 1.71 -1.17 -9.70; N -5.03 0.08 8.65; Si 1.70 1.46 -9.75; Si -0.57 -2.48 -9.70; Si -0.59 2.75 -9.74; Si 0.89 0.04 10.17; Si -2.82 1.43 -9.75; Si -2.83 -1.16 -9.83; N 1.94 1.45 10.02; N -2.36 1.19 10.03; N -0.44 -2.77 10.04; Mo 3.95 0.16 -9.67; N 1.97 -1.36 10.23; Si 1.30 -2.99 10.11; Si 3.71 -1.12 10.10; Mo -5.08 0.13 -9.67; N -0.15 0.16 11.58; Si -1.93 0.40 11.52; N -2.53 -1.35 11.53; Si -1.35 -2.76 11.52; Mo 0.55 -1.78 -11.79; N 4.27 -0.16 11.41; Mo -1.68 2.12 -11.88; Si 2.88 -0.49 -11.83; Si -1.61 -0.48 -12.14; Si -4.29 -1.66 11.44; Si 0.74 0.74 -12.31; Si 0.54 3.50 -11.86; N -4.94 -0.04 11.43; Mo 2.79 2.19 -12.00; Si -4.16 0.95 -12.51; Si 5.07 0.69 -12.53"}, "run_times": ["relaxations with the learned potential PET-MAD, which propose the guest's sites, 3 runs (81 to 110 atoms): 62 to 301 s each on 16 vCPUs (AMD EPYC, Intel Xeon).", "r²SCAN relaxation, 17 runs (81 to 110 atoms): 67 to 2,794 s each on 8 vCPUs (AMD EPYC, Intel Xeon).", "r²SCAN single point, with a search for lower electronic states, in the DFT code, 11 runs (81 to 110 atoms): 213 to 3,177 s each on 8 vCPUs (AMD EPYC, Intel Xeon).", "PBEsol stresses of the perfect crystal, for its lattice, in the DFT code (3 atoms): 20 s on 16 vCPUs (AMD EPYC).", "PBEsol single point, with a search for lower electronic states, in the DFT code, 8 runs (81 to 110 atoms): 126 to 507 s each on 8 vCPUs (AMD EPYC, Intel Xeon).", "RPBE stresses of the perfect crystal, for its lattice, in the DFT code (3 atoms): 19 s on 16 vCPUs (AMD EPYC).", "RPBE single point, with a search for lower electronic states, in the DFT code, 8 runs (81 to 110 atoms): 143 to 679 s each on 8 vCPUs (AMD EPYC, Intel Xeon).", "r²SCAN single point, with a search for lower electronic states, in the DFT code, in which at least one calculation stopped for want of memory (110 atoms): 2,834 s on 8 vCPUs (Intel Xeon).", "r²SCAN single point, with a search for lower electronic states, in the DFT code, 2 runs (110 atoms): 1,417 to 1,867 s each on 16 vCPUs (AMD EPYC 9755, Intel Xeon).", "PBEsol single point, with a search for lower electronic states, in the DFT code (110 atoms): 557 s on 16 vCPUs (Intel Xeon).", "RPBE single point, with a search for lower electronic states, in the DFT code (110 atoms): 528 s on 16 vCPUs (Intel Xeon).", "rev-vdW-DF2 stresses of the perfect crystal, for its lattice, in the DFT code (3 atoms): 36 s on 16 vCPUs (Intel Xeon).", "rev-vdW-DF2 single point, with a search for lower electronic states, in the DFT code, 2 runs (81 atoms): 119 to 146 s each on 8 vCPUs (AMD EPYC).", "r²SCAN relaxation (432 atoms): 18 s on one H100.", "r²SCAN single point, with a search for lower electronic states, in the DFT code, 2 runs (432 atoms): 69 to 89 s each on one H100.", "PBEsol single point, with a search for lower electronic states, in the DFT code, 2 runs (432 atoms): 23 to 34 s each on one H100.", "RPBE single point, with a search for lower electronic states, in the DFT code, 2 runs (432 atoms): 29 to 35 s each on one H100.", "rev-vdW-DF2 single point, with a search for lower electronic states, in the DFT code, 2 runs (432 atoms): 34 to 37 s each on one H100."]}